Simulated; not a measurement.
{"formula": "SrAg2ZnF8", "space_group": "P-1", "property": "infrared spectrum", "method": {"name": "r²SCAN, from the harmonic vibrations at Γ and the Born charges, with those charges from Berry phases, and with the electronic permittivity in HSE06", "program": "dft", "known_error": "In our tests of r²SCAN on 200 measured infrared and Raman lines of 41 crystals, half of the frequencies were within 1.6% and nine in ten within 7%, soft ones worst, but no intensity was compared with a measurement; none of those tests was on a magnet."}, "notes": ["In our tests HSE06's electronic permittivity was 5% below the measured one in MnO, and 7 to 25% below PBEsol+U's in four oxides.", "By symmetry, the optical modes are 15Ag, seen in Raman spectra alone; and 18Au, seen in infrared spectra alone.", "Only a few kinds of bond are examined in naming a mode's motion, so it may also stretch others.", "The lines are at their harmonic, transverse frequencies. Stability away from Γ wasn't calculated. Intensities are areas, averaged over directions and for a mole of the formula as it's written. A relative one has the largest as 100, and is null where symmetry forbids the line. Only the main shares of the kinetic energy are given.", "The remaining notes are on the crystal's structure and ground state.", "r²SCAN can choose the wrong magnetic order, or give one to a crystal that really has none."], "caution": "The crystal's structure or ground state is in some doubt; see the notes after the results.", "structure": {"cell": {"a": 4.373, "b": 5.242, "c": 7.431, "alpha": 84.18, "beta": 90.22, "gamma": 87.61}, "sites": [["Ag", "2i", 0.4755, 0.4891, 0.2697], ["Sr", "1a", 0, 0, 0], ["Zn", "1b", 0, 0, 0.5], ["F", "2i", 0.1198, 0.7671, 0.3007], ["F", "2i", 0.1343, 0.766, 0.7356], ["F", "2i", 0.3532, 0.2307, 0.4852], ["F", "2i", 0.4443, 0.2599, 0.9619]], "relaxed_in": "r²SCAN", "starting_structure": "a calculated one from the Alexandria database"}, "values": {"infrared_active_lines": 18, "strongest_line_cm-1": 376, "its_intensity_km_per_mol": 647, "total_intensity_km_per_mol": 2725, "highest_polar_longitudinal_frequency_cm-1": 519, "lines": [{"frequency_cm-1": 75, "symmetry": "Au", "relative_intensity": 5, "raman_active": false, "kinetic_energy": "Sr 58%, F 30%"}, {"frequency_cm-1": 87, "symmetry": "Ag", "relative_intensity": null, "raman_active": true, "kinetic_energy": "Ag 98%"}, {"frequency_cm-1": 99, "symmetry": "Au", "relative_intensity": 4, "raman_active": false, "kinetic_energy": "Ag 44%, Sr 30%, F 21%"}, {"frequency_cm-1": 105, "symmetry": "Au", "relative_intensity": 5, "raman_active": false, "kinetic_energy": "Sr 36%, F 34%, Zn 28%"}, {"frequency_cm-1": 114, "symmetry": "Ag", "relative_intensity": null, "raman_active": true, "kinetic_energy": "Ag 68%, F 32%"}, {"frequency_cm-1": 115, "symmetry": "Au", "relative_intensity": 12, "raman_active": false, "kinetic_energy": "F 44%, Zn 30%"}, {"frequency_cm-1": 118, "symmetry": "Ag", "relative_intensity": null, "raman_active": true, "kinetic_energy": "F 69%, Ag 31%"}, {"frequency_cm-1": 122, "symmetry": "Au", "relative_intensity": 1, "raman_active": false, "kinetic_energy": "F 82%"}, {"frequency_cm-1": 130, "symmetry": "Ag", "relative_intensity": null, "raman_active": true, "kinetic_energy": "F 58%, Ag 42%"}, {"frequency_cm-1": 147, "symmetry": "Au", "relative_intensity": 20, "raman_active": false, "kinetic_energy": "F 28%, Zn 27%, Ag 25%"}, {"frequency_cm-1": 151, "symmetry": "Ag", "relative_intensity": null, "raman_active": true, "kinetic_energy": "F 93%"}, {"frequency_cm-1": 169, "symmetry": "Au", "relative_intensity": 0, "raman_active": false, "kinetic_energy": "F 78%"}, {"frequency_cm-1": 185, "symmetry": "Au", "relative_intensity": 22, "raman_active": false, "kinetic_energy": "F 45%, Ag 24%, Zn 18%"}, {"frequency_cm-1": 194, "symmetry": "Ag", "relative_intensity": null, "raman_active": true, "kinetic_energy": "F 98%"}, {"frequency_cm-1": 203, "symmetry": "Ag", "relative_intensity": null, "raman_active": true, "kinetic_energy": "F 97%"}, {"frequency_cm-1": 203, "symmetry": "Au", "relative_intensity": 50, "raman_active": false, "kinetic_energy": "F 59%, Zn 37%"}, {"frequency_cm-1": 214, "symmetry": "Au", "relative_intensity": 0, "raman_active": false, "kinetic_energy": "Zn 41%, F 33%, Sr 25%"}, {"frequency_cm-1": 241, "symmetry": "Au", "relative_intensity": 15, "raman_active": false, "kinetic_energy": "F 64%, Sr 25%"}, {"frequency_cm-1": 247, "symmetry": "Ag", "relative_intensity": null, "raman_active": true, "kinetic_energy": "F 97%"}, {"frequency_cm-1": 264, "symmetry": "Ag", "relative_intensity": null, "raman_active": true, "kinetic_energy": "F 97%"}, {"frequency_cm-1": 266, "symmetry": "Ag", "relative_intensity": null, "raman_active": true, "kinetic_energy": "F 97%", "motion": "stretches Zn–F"}, {"frequency_cm-1": 270, "symmetry": "Au", "relative_intensity": 4, "raman_active": false, "kinetic_energy": "F 92%"}, {"frequency_cm-1": 281, "symmetry": "Au", "relative_intensity": 50, "raman_active": false, "kinetic_energy": "F 73%, Zn 17%", "motion": "stretches Zn–F"}, {"frequency_cm-1": 310, "symmetry": "Ag", "relative_intensity": null, "raman_active": true, "kinetic_energy": "F 98%"}, {"frequency_cm-1": 323, "symmetry": "Au", "relative_intensity": 26, "raman_active": false, "kinetic_energy": "F 74%, Zn 17%", "motion": "stretches Zn–F"}, {"frequency_cm-1": 340, "symmetry": "Ag", "relative_intensity": null, "raman_active": true, "kinetic_energy": "F 96%", "motion": "stretches Ag–F"}, {"frequency_cm-1": 354, "symmetry": "Au", "relative_intensity": 21, "raman_active": false, "kinetic_energy": "F 94%", "motion": "stretches Ag–F"}, {"frequency_cm-1": 373, "symmetry": "Ag", "relative_intensity": null, "raman_active": true, "kinetic_energy": "F 82%, Ag 18%", "motion": "stretches Ag–F"}, {"frequency_cm-1": 376, "symmetry": "Au", "relative_intensity": 100, "raman_active": false, "kinetic_energy": "F 81%, Ag 18%", "motion": "stretches Ag–F"}, {"frequency_cm-1": 425, "symmetry": "Au", "relative_intensity": 16, "raman_active": false, "kinetic_energy": "F 95%", "motion": "stretches Ag–F"}, {"frequency_cm-1": 438, "symmetry": "Ag", "relative_intensity": null, "raman_active": true, "kinetic_energy": "F 89%", "motion": "stretches Ag–F"}, {"frequency_cm-1": 439, "symmetry": "Au", "relative_intensity": 68, "raman_active": false, "kinetic_energy": "F 87%", "motion": "stretches Ag–F and Zn–F"}, {"frequency_cm-1": 476, "symmetry": "Ag", "relative_intensity": null, "raman_active": true, "kinetic_energy": "F 94%", "motion": "stretches Ag–F and Zn–F"}]}, "ground_state": {"method": "r²SCAN", "program": "dft", "energy_above_hull_meV_per_atom": 60, "magnetic_order": "antiferromagnetic"}, "notes_on_the_results": {"notes": ["The Born charges, as means over directions and each element's atoms, are 2.09 for Ag, 2.65 for Sr, 2.51 for Zn and −1.17 for F. A line's dipole needn't follow from the mean Born charges, since their principal values run from 1.38 to 2.63 for Ag and from −1.92 to −0.65 for F.", "The remaining notes are on the crystal's structure and ground state.", "Without a U, the gap in r²SCAN of a compound with moments on an open d shell can be several times too narrow."]}, "run_times": {"this_property": ["r²SCAN finite-difference Γ-point phonons with their ground state (24 atoms, 72 k-points, spin-polarised): 22 min on 16 vCPUs (Intel Xeon).", "r²SCAN single point with Berry-phase polarisation, 37 runs (24 atoms, 180 k-points, spin-polarised): 13 s to 2.8 min each on 16 vCPUs, summing to 52 min.", "HSE06 single point (24 atoms, 24 k-points, spin-polarised): 92 s on 16 vCPUs (Intel Xeon).", "HSE06 DFPT permittivity and Born charges with their ground state (24 atoms, 24 k-points, further k-points of its own for the field's response, spin-polarised): 12 min on 32 vCPUs (Intel Xeon).", "Together these used 26 vCPU-hours."]}}